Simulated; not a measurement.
{"formula": "Mg2Zn2Sn", "space_group": "Cmmm", "property": "Bader charges", "method": {"name": "r²SCAN, with Bader's analysis of the density", "program": "our DFT code", "known_error": "In our tests on over 100 crystals, our DFT code's and VASP's mean charges of an element differed by 0.01 e in the median, and by about 0.3 e at most, in perchlorates, where our DFT code's match a calculation with all the electrons."}, "notes": ["A Bader charge is not an oxidation state: in a salt it's usually smaller, and in an alloy it also counts how the atoms share the space.", "Our own script averages the atoms' charges, and gives any maximum of the density on a bond between two like atoms of a non-metal or metalloid to those atoms.", "Electrons between the atoms, as in an electride, count as an atom's unless the density has a maximum there.", "The values leave out spin–orbit coupling.", "The remaining notes are on the crystal's structure and ground state.", "r²SCAN puts grey tin, the reference for Sn, about 0.1 eV per atom too far below white tin, the metal (against the real difference in Mehl et al., arXiv:2010.07168). So a metal's formation energy can be about 0.1 eV too high for each Sn atom, as our fit to measured intermetallics also finds, with a wide scatter. That changes its energy above the hull only where elemental Sn is a competing phase."], "values": {"mean_charges_e": {"Mg": 1.54, "Zn": -0.87, "Sn": -1.33}, "mean_basin_volumes_Å3": {"Mg": 7.0, "Zn": 23.0, "Sn": 36.7}}, "structure": {"cell": {"a": 4.318, "b": 13.642, "c": 3.284}, "sites": [["Mg", "4i", 0, 0.1232, 0], ["Zn", "4j", 0, 0.2951, 0.5], ["Sn", "2c", 0.5, 0, 0.5]], "relaxed_in": "r²SCAN", "starting_structure": "a calculated one from the Alexandria database"}, "ground_state": {"method": "r²SCAN", "program": "our DFT code", "energy_above_hull_meV_per_atom": 104, "magnetic_order": "none"}, "notes_on_the_results": {"notes": ["The remaining notes are on the crystal's structure and ground state.", "The crystal's relaxation began in space group P2/m with 5 atoms in the primitive cell, and ended within 0.03 Å of the higher symmetry of space group Cmmm."]}, "run_times": {"this_property": ["Our DFT code, r²SCAN single point with Bader charges (5 atoms, 936 k-points): 16 s on 4 vCPUs (AMD EPYC)."]}}